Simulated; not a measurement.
{"formula": "MnGa2Br8", "space_group": "C2/m", "property": "magnetic ground state among collinear orders", "method": {"name": "r²SCAN+U+rVV10 (U = 1.7 eV on Mn)", "program": "dft", "known_error": "On oxides and halides with a U in our tests, it told rightly whether a magnet has a net moment or is an antiferromagnet in 158 of 184, missed measured ordered moments by 0.3 μB on average, and gave an order to 10 of 11 that really have none. Its competing phases and elements may have used any of our builds. Put on one zero, their energies agreed within 0.13 meV per atom in nine of ten, but about one magnetic run in fifty ended in another state."}, "notes": ["The moments are spins alone, and a site's is that within a sphere whose radius is about 0.4 of its atom's shortest bond.", "In our tests on five chlorides and bromides, the gap in r²SCAN with a U was up to 1.5 eV too narrow."], "caution": "Some of these results are doubtful; see the notes after them.", "structure": {"cell": {"a": 13.346, "b": 8.036, "c": 6.313, "beta": 92.99}, "sites": [["Mn", "2a", 0, 0, 0], ["Ga", "4i", 0.1782, 0, 0.6227], ["Br", "4i", 0.1747, 0, 0.2501], ["Br", "4i", 0.3428, 0, 0.7417], ["Br", "8j", 0.086, 0.2266, 0.7558]], "relaxed_in": "r²SCAN+U+rVV10 (U = 1.7 eV on Mn)", "starting_structure": "a calculated one, made by putting other elements into a structure from the Materials Project or the Crystallography Open Database and relaxing it with the learned potential PET-OMat"}, "values": {"magnetic_order": "antiferromagnetic", "kind_of_order_is_decided_in_this_method": true, "net_moment_μB_per_formula_unit": 0.0, "site_moments_μB": {"Mn": [4.56, -4.56]}, "list_of_orders": [{"order": "the ground state's order (spins opposed in all of the Mn–Mn pairs at 6.31 Å and all at 7.79 Å)", "energy_meV_per_magnetic_atom": -0.7}, {"order": "spins opposed in all of the Mn–Mn pairs at 6.31 Å and half at 7.79 Å", "energy_meV_per_magnetic_atom": -0.5}, {"order": "spins opposed in none of the Mn–Mn pairs at 6.31 Å and all at 7.79 Å", "energy_meV_per_magnetic_atom": -0.3}, {"order": "spins opposed in all of the Mn–Mn pairs at 6.31 Å and none at 7.79 Å", "energy_meV_per_magnetic_atom": -0.3}, {"order": "parallel spins", "energy_meV_per_magnetic_atom": 0}]}, "ground_state": {"method": "r²SCAN+U+rVV10", "program": "dft", "energy_above_hull_meV_per_atom": 0}, "notes_on_the_results": {"notes": ["By their coarse meshes of k-points, the list's energies can be several meV off.", "The lowest orders that were compared lie within 1 meV per magnetic atom of each other, so in this method the crystal would order only below about 10 K, if at all, unless other pairs of spins couple more strongly.", "Spins are opposed in all of the Mn–Mn pairs at 6.31 Å and in all at 7.79 Å. With its spins parallel, the net moment is 5.00 μB per formula unit, which counts the spin outside the spheres too.", "This is the lowest state found from ten collinear starts. The list's distances and energies, per Mn, are from rougher runs with fewer k-points, on the structure relaxed from parallel spins. With the full k-points, and relaxed only where that promised a gain, this state lies 0.7 meV per Mn below parallel spins. Relaxing this order promised next to no gain, so its structure is the one to which the parallel start relaxed. The list leaves out further states, from −0.2 up."]}}